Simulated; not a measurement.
{"formula": "K3Gd(PO4)2", "space_group": "P2_1/m", "property": "dielectric response", "method": {"name": "r²SCAN finite displacements for the vibrations and the Born charges, by forces and Berry phases, and HSE06 perturbation theory for the electronic permittivity, at 0 K, in its magnetic order", "program": "dft", "known_error": "In our tests of this method on magnetic insulators in which HSE06 gave a value, most of them with a U, the electronic permittivity was typically 5% from the measured one (12 crystals, whose mean errors reached 10%), and the static one typically 7% (15, many measured at room temperature, whose mean errors reached 21%)."}, "notes": ["Perturbation theory here doesn't take r²SCAN with spin, so the electronic permittivity is HSE06's, on the same structure.", "The indices and the reflectance, at normal incidence, hold well below the gap and above the vibrations, and the polarisability is by Clausius and Mossotti's relation. A single permittivity is a mean over directions, and the single index and the reflectance follow from the mean electronic permittivity. The principal indices are listed lowest first, and the birefringence is their spread.", "Tensors have x along a and y in the plane of a and b, and a Born tensor is that of the atom at its site's listed position, with a row for each direction of the field. An element's sites are numbered in the structure's order.", "The listed frequencies are harmonic, at Γ and transverse, with each degenerate set given once. Stability away from Γ wasn't calculated.", "The remaining notes are on the crystal's structure and ground state.", "The gap in r²SCAN is typically 20 to 30% too narrow, by our tests.", "r²SCAN can choose the wrong magnetic order, or give one to a crystal that really has none."], "caution": "Some of these results are doubtful; see the notes after them.", "values": {"static_permittivity": null, "electronic_permittivity": 2.65, "ionic_permittivity": null, "refractive_index": 1.63, "principal_refractive_indices": [1.603, 1.638, 1.645], "birefringence": 0.042, "reflectance_below_the_gap": 0.057, "electronic_polarisability_Å3_per_formula_unit": 16.7, "static_permittivity_tensor": null, "electronic_permittivity_tensor": [[2.57, 0, 0.01], [0, 2.68, 0], [0.01, 0, 2.71]], "born_charges_e": [{"site": "K1", "mean": 1.24, "tensor": [[1.38, 0, 0.09], [0, 1.16, 0], [0.07, 0, 1.19]]}, {"site": "K2", "mean": 1.19, "tensor": [[1.18, 0, 0.01], [0, 1.18, 0], [0.03, 0, 1.2]]}, {"site": "K3", "mean": 1.21, "tensor": [[1.37, 0, 0.04], [0, 1.14, 0], [0.03, 0, 1.13]]}, {"site": "Gd", "mean": 3.98, "tensor": [[3.26, 0, 0.08], [0, 4.23, 0], [0.18, 0, 4.44]]}, {"site": "P1", "mean": 3.16, "tensor": [[2.53, 0, 0], [0, 3.56, 0], [-0.36, 0, 3.38]]}, {"site": "P2", "mean": 3.62, "tensor": [[3.37, 0, 0], [0, 3.75, 0], [0.11, 0, 3.74]]}, {"site": "O1", "mean": -1.68, "tensor": [[-1.59, 0, -0.26], [0, -1.25, 0], [-0.09, 0, -2.21]]}, {"site": "O2", "mean": -1.66, "tensor": [[-1.8, 0, 0.19], [0, -1.37, 0], [0.29, 0, -1.81]]}, {"site": "O3", "mean": -1.9, "tensor": [[-1.46, 0, 0.53], [0, -1.32, 0], [0.6, 0, -2.91]]}, {"site": "O4", "mean": -1.68, "tensor": [[-2.39, 0, 0.03], [0, -1.3, 0], [-0.02, 0, -1.35]]}, {"site": "O5", "mean": -1.78, "tensor": [[-1.4, 0.06, 0.05], [0.1, -2.33, 0.58], [0.04, 0.61, -1.6]]}, {"site": "O6", "mean": -1.96, "tensor": [[-1.52, 0.57, -0.41], [0.72, -2.56, 0.84], [-0.47, 0.77, -1.81]]}], "infrared_active_frequencies_cm-1": [22, 96, 100, 108, 116, 117, 131, 143, 151, 152, 174, 179, 184, 185, 188, 195, 210, 220, 225, 231, 241, 388, 398, 406, 458, 533, 540, 563, 577, 579, 592, 931, 961, 971, 1001, 1005, 1044, 1072, 1104], "permittivity_that_each_adds": null, "other_optical_frequencies_cm-1": [73, 82, 91, 99, 111, 112, 122, 124, 132, 140, 148, 152, 161, 166, 179, 180, 182, 188, 196, 209, 212, 231, 241, 243, 409, 410, 419, 443, 553, 554, 565, 571, 582, 606, 934, 968, 972, 989, 1002, 1024, 1055, 1102], "highest_polar_longitudinal_frequency_cm-1": 1129}, "structure": {"cell": {"a": 7.394, "b": 5.634, "c": 9.44, "beta": 90.82}, "sites": [["K", "2e", 0.0059, 0.25, 0.1906], ["K", "2e", 0.299, 0.25, 0.918], ["K", "2e", 0.8642, 0.25, 0.5908], ["Gd", "2e", 0.5064, 0.25, 0.2904], ["P", "2e", 0.3104, 0.25, 0.5734], ["P", "2e", 0.7321, 0.25, 0.9116], ["O", "2e", 0.2164, 0.25, 0.4258], ["O", "2e", 0.515, 0.25, 0.546], ["O", "2e", 0.6744, 0.25, 0.0684], ["O", "2e", 0.9374, 0.25, 0.8984], ["O", "4f", 0.2562, 0.0264, 0.6578], ["O", "4f", 0.3471, 0.5266, 0.1627]], "relaxed_in": "r²SCAN", "starting_structure": "a measured one from the Crystallography Open Database"}, "ground_state": {"method": "r²SCAN", "program": "dft", "energy_above_hull_meV_per_atom": 0, "magnetic_order": "ferromagnetic", "kind_of_order_is_decided_in_this_method": false}, "notes_on_the_results": {"notes": ["The static permittivity is too unsure to count as a result. A polar vibration, at 22 cm⁻¹, is too near zero to tell whether the crystal would distort, since for such a vibration a real frequency under 29 cm⁻¹ can't be told from an imaginary one. As calculated, the static permittivity would be 35.1 along b, and from 6.73 to 9.01 in the plane of a and c, with a mean of 17.0. The polar vibrations' mean frequency, weighted by what each adds and taken over inverse squares, is only roughly 28 cm⁻¹.", "The lowest optical vibration's kinetic energy is 72% O and 13% Gd, and the highest one's 58% O and 42% P.", "The structure's symmetry forbids piezoelectricity.", "For comparison, the crystal was relaxed again and calculated wholly in PBEsol. Its volume there is 0.6% smaller. Its gap on the k-mesh is then 3.17 eV. That gives a mean electronic permittivity of 2.95 and no firm static one, with the lowest vibration at 14 cm⁻¹. That relaxation, and any run in PBEsol with phonons or Berry phases, count in this record's times, but not in its values.", "The remaining notes are on the crystal's structure and ground state.", "The magnetic order is undecided, since the lowest states are too close to rank with confidence."]}, "run_times": {"this_property": ["r²SCAN finite-difference Γ-point phonons with their ground state (28 atoms, 24 k-points, spin-polarised): 12 min on 16 vCPUs (Intel Xeon).", "r²SCAN single point with Berry-phase polarisation, 53 runs (28 atoms, 36 k-points, spin-polarised): 11 to 62 s each on 16 vCPUs, summing to 24 min.", "HSE06 single point (28 atoms, 8 k-points, spin-polarised): 54 s on 16 vCPUs (Intel Xeon).", "HSE06 DFPT permittivity and Born charges with their ground state (28 atoms, 8 k-points, further k-points of its own for the field's response, spin-polarised): 5.5 min on 32 vCPUs (Intel Xeon).", "PBEsol single point (28 atoms, 24 k-points, spin-polarised): 27 s on 4 vCPUs (AMD EPYC).", "PBEsol single point (28 atoms, 96 k-points, spin-polarised): 24 s on 16 vCPUs (AMD EPYC).", "PBEsol relaxation (28 atoms, 24 k-points, spin-polarised, 5 steps): 12 s on 16 vCPUs (AMD EPYC).", "PBEsol single point with band energies, 3 runs (28 atoms, 96 k-points, spin-polarised): from 23 s (bands at 27 k-points) to 37 s (bands at 63 k-points) on 16 vCPUs (AMD EPYC), summing to 95 s.", "PBEsol DFPT Γ-point phonons, permittivity and Born charges with their ground state (28 atoms, 24 k-points, further k-points of its own for the field's response, spin-polarised): 2.3 min on 16 vCPUs (Intel Xeon).", "Together these used 14 vCPU-hours."]}}